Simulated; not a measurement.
{"formula": "SnGeTe2", "space_group": "R-3m", "property": "lattice thermal conductivity", "of": {"temperature_K": 300}, "method": {"name": "harmonic phonons by finite displacements in r²SCAN+rVV10", "program": "Our DFT code for the forces and phonopy 4.13 for the interpolation, with our own scripts for the force constants and sums", "known_error": "In our tests of r²SCAN, 11 of 136 crystals with a measured structure had an imaginary mode, and in 7 crystals whose lowest mode was at 20i to 73i cm⁻¹, VASP's lay within 9 cm⁻¹ of it."}, "notes": ["The values leave out spin–orbit coupling.", "The remaining notes are on the crystal's structure and ground state.", "With spin–orbit coupling a gap in r²SCAN+rVV10 is usually too narrow, so it needn't be nearer the real one than the gap without."], "caution": "Some of these results are doubtful; see the notes after them.", "structure": {"cell": {"a": 4.337, "c": 21.304}, "sites": [["Sn", "3a", 0, 0, 0], ["Ge", "3b", 0, 0, 0.5], ["Te", "6c", 0, 0, 0.2443]], "relaxed_in": "r²SCAN+rVV10", "starting_structure": "a calculated one from the Alexandria database"}, "values": {"conductivity_W_per_m_K": null}, "ground_state": {"method": "r²SCAN+rVV10", "program": "our DFT code", "energy_above_hull_meV_per_atom": 36, "magnetic_order": "none"}, "notes_on_the_results": {"notes": ["No conductivity was calculated, since the Boltzmann equation needs every phonon to be real.", "With so small a gap the electrons are smeared by 0.15 eV, as a metal's are, which can put some of them across it.", "There are imaginary modes at 2 of the 4 wavevectors that were calculated. The lowest calculated mode is 73i cm⁻¹ at Γ. It has 41% of its kinetic energy on Ge, 40% on Te and 19% on Sn, and moves the atoms mostly perpendicular to c. Ge moves furthest. So the crystal would distort at 0 K, unless zero-point motion prevents it. Heat can make such a structure stable, which harmonic phonons can't show.", "The remaining notes are on the crystal's structure and ground state.", "In r²SCAN+rVV10, a gap as narrow as this crystal's is often half the real one, or less."]}, "run_times": {"this_property": ["Our DFT code, r²SCAN+rVV10 single point (4 atoms, 1,568 k-points): 11 s on 4 vCPUs (AMD EPYC).", "Our DFT code, r²SCAN+rVV10 single point, 18 runs: from 15 s (4 atoms, 1,568 k-points) to 62 s (8 atoms, 784 k-points) on 16 vCPUs (AMD EPYC), summing to 9.7 min.", "phonopy, phonon spectrum and thermal properties from given force constants (4 atoms): 1 s on 4 vCPUs (AMD EPYC).", "phonopy, phonon density of states from given force constants (4 atoms): 2 s on 4 vCPUs (AMD EPYC).", "Together these used 2.6 vCPU-hours."]}}